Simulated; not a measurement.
{"formula": "LaPdGe", "space_group": "I4_1md", "property": "optical response and colour of a metal", "method": {"name": "r²SCAN", "program": "dft", "known_error": "In our tests on 21 metals, its reflectance near 633 nm missed the measured one by 4 percentage points in the median, but by 19 to 28 in copper, TiN and AuAl₂, and in an earlier test by 38 in VN."}, "notes": ["The spectrum is that of independent particles, without local fields or spin–orbit coupling. The free electrons' damping isn't calculated, but taken as 0.1 eV. The transitions between bands are smeared by 0.1 eV, and their lifetimes, which would smooth peaks and dips, are left out.", "A reflectance is a flat surface's at normal incidence, and the colour is that of its mirror reflection in daylight. They and ε are means over polarisations. The film is free-standing and has that mean ε, and the sunlight is AM1.5G. The sphere is far smaller than the wavelength, and a value for a range is a mean over photon energy. The dip is the lowest clear local minimum from 390 to 750 nm, and its place is only rough.", "r²SCAN misplaces the f levels of La, so the transitions from or to them are unreliable.", "The lowest plasmon is taken as the first energy at which ε₁ rises through zero with an ε₂ under 2, or under 5 if that zero is sharp. The strongest peak of energy loss can lie far higher. Over 8 eV ε₁ often grazes zero, so the plasmon can be many eV wide, and another zero could have counted. Its energy hasn't been tested against measurement."], "caution": "The crystal's structure or ground state is in some doubt; see the notes after the results.", "values": {"unscreened_plasma_energy_of_free_electrons_eV": 3.09, "least_unscreened_plasma_energy_over_polarisations_eV": 2.54, "polarisation_of_plasmon_and_onset": "across c", "lowest_plasmon_eV": 12.16, "interband_onset_eV": null, "reflectance_percent": {"450 nm": 42, "550 nm": 39, "633 nm": 52, "650 nm": 55}, "permittivity_at_633_nm": {"ε1": -3.4, "ε2": 9.5}, "dip_in_reflectance": {"wavelength_nm": 520, "reflectance_percent": 37}, "interband_ε2": {"0.5 eV": 53, "0.75 eV": 46, "1 eV": 32, "1.25 eV": 28, "1.5 eV": 21, "2 eV": 8.8, "3 eV": 11, "5 eV": 8.7}, "plasmonic_quality_−ε1/ε2_at_633_nm": 0.36, "colour_CIELAB": {"L*": 70, "a*": 9, "b*": -1, "C*": 10}, "sunlight_absorbed_by_an_opaque_piece_percent": 46, "daylight_through_a_10_nm_film_percent": 44, "width_of_hyperbolic_range_eV": 0.0, "absorption_of_a_small_sphere_in_water_um2_per_um3": {"400 to 700 nm": 21, "700 to 1350 nm": 6.0}, "mean_interband_ε2_from_800_to_2500_nm": 36}, "structure": {"cell": {"a": 4.287, "c": 15.123}, "sites": [["La", "4a", 0, 0, 0], ["Pd", "4a", 0, 0, 0.4154], ["Ge", "4a", 0, 0, 0.5813]], "relaxed_in": "r²SCAN", "starting_structure": "a guess, made by putting other elements into another crystal's structure, and relaxing or resizing it with learned potentials"}, "ground_state": {"method": "r²SCAN", "program": "dft", "energy_above_hull_meV_per_atom": 7, "magnetic_order": "none"}, "notes_on_the_results": {"notes": ["The free electrons' plasma energy is 3.09 eV (3.3 across c and 2.5 along c). The plasmon is given for light polarised across c, where the crystal conducts best. That polarisation's ε₁ first rises through zero at 0.87 eV, but with an ε₂ of 22 that is too damped to count as a plasmon. The lowest zero that is sharp, or has little loss, is the plasmon at 12.16 eV.", "Up to 8 eV, the mean ε₂ of the transitions between bands has local peaks of 59 at 0.6 eV and 12 at 2.7 eV. For light polarised across c, the ε₂ of the transitions between bands is already over 1 at 0.3 eV, the lowest energy that is looked at, so no onset is given. A clear window, in which it stays under 1 just above the plasmon, is looked for only where the plasmon lies under 5 eV.", "At 633 nm, by axis, ε is −1.2 + 10i across c and −7.9 + 7.9i along c. Depending on the polarisation, it reflects 45% across c and 65% along c, a contrast of 20 points.", "Between 0.5 and 5 eV, a small sphere of it in water absorbs with its most prominent peak at 2.07 eV, where its cross-section for each volume is 23 μm² per μm³ and ε is −4.8 + 7.7i for the polarisation that absorbs most. By 5 eV that cross-section has risen further, to 56. The sphere's plasmon needs ε₁ near −3.5 and a small ε₂.", "From 2.03 eV to 2.88 eV, ε₁ is negative for one polarisation and positive for another, and that is the widest of several such stretches. But to count as hyperbolic it has to be larger in size than ε₂ in both, and no such range is 0.05 eV wide. Within that stretch it comes nearest at 2.23 eV, where ε is 2.9 + 8.9i across c and −2.7 + 8.4i along c.", "The remaining notes are on the crystal's structure and ground state.", "The crystal lies 7 meV per atom above another structure of this formula, one built by analogy with a form of PrPdGe, in space group Pnma."]}, "run_times": {"this_property": ["r²SCAN single point with independent-particle optics (6 atoms, 400 k-points, 200-point k-mesh for the optics, 118 bands, k·p interpolation between the k-points): 61 s on 4 vCPUs (AMD EPYC)."]}}